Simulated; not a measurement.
{"formula": "RhCl4F6", "space_group": "P2_1/c", "property": "electric field gradients and quadrupole couplings", "method": {"name": "r²SCAN+rVV10", "program": "dft", "known_error": "In our tests on 74 crystals, none a known magnet or with a U, 83 quadrupole couplings lay typically 10% from the measured ones, but small ones can be far off, and in four salts with nearly degenerate d orbitals Fe's Mössbauer splittings were mostly 1.6 to 3 times too large."}, "notes": ["The gradients are for atoms at rest. Vzz is the tensor's principal value of largest size. A coupling is the size of eQVzz/h, for the isotope's tabulated quadrupole moment Q (Stone, IAEA, INDC(NDS)-0833, 2021). A site's number counts its element's sites in the structure's order.", "The gradients are those of the magnetic state, whose order, uneven filling of the orbitals or slight distortion can give a site a gradient or an asymmetry that the structure's symmetry forbids. Where it makes a site's atoms differ, the largest is given. An NQR line leaves out the hyperfine field of that order, which would split it.", "The remaining notes are on the crystal's structure and ground state.", "Without a U, the gap in r²SCAN+rVV10 of a compound with moments on an open d shell can be several times too narrow.", "r²SCAN+rVV10 can choose the wrong magnetic order, or give one to a crystal that really has none."], "caution": "The crystal's structure or ground state is in some doubt; see the notes after the results.", "structure": {"cell": {"a": 4.941, "b": 10.268, "c": 7.254, "beta": 87.49}, "sites": [["Rh", "2a", 0, 0, 0], ["Cl", "4e", 0.2495, 0.1276, 0.4513], ["Cl", "4e", 0.4616, 0.6451, 0.8741], ["F", "4e", 0.1143, 0.6444, 0.638], ["F", "4e", 0.1412, 0.5786, 0.2807], ["F", "4e", 0.3179, 0.0865, 0.0329]], "relaxed_in": "r²SCAN+rVV10", "starting_structure": "a guess, made by putting other elements into another crystal's structure, and relaxing or resizing it with learned potentials"}, "values": {"sites": {"Rh": {"Vzz_1e21_V_per_m2": 19.5, "asymmetry": 0.08}, "Cl1": {"Vzz_1e21_V_per_m2": 46.9, "asymmetry": 0.5, "Vzz_axis": "towards a neighbouring Cl", "isotope": "35Cl", "quadrupole_coupling_size_MHz": 92.6, "highest_NQR_line_MHz": 48.1}, "Cl2": {"Vzz_1e21_V_per_m2": 49.5, "asymmetry": 0.44, "Vzz_axis": "towards a neighbouring Cl", "isotope": "35Cl", "quadrupole_coupling_size_MHz": 97.8, "highest_NQR_line_MHz": 50.5}, "F1": {"Vzz_1e21_V_per_m2": 17.8, "asymmetry": 0.52}, "F2": {"Vzz_1e21_V_per_m2": 17.8, "asymmetry": 0.48}, "F3": {"Vzz_1e21_V_per_m2": 14.5, "asymmetry": 0.05}}}, "ground_state": {"method": "r²SCAN+rVV10", "program": "dft", "energy_above_hull_meV_per_atom": 0, "magnetic_order": "antiferromagnetic"}, "notes_on_the_results": {"notes": ["By Löwdin's projections, Cl1's p orbital along the axis of Vzz holds 1.09 electrons, and the two across it 1.86 each on average; Cl2's p orbital along the axis of Vzz holds 1.06 electrons, and the two across it 1.86 each on average. These counts move charge from anions to cations, so they compare only between sites with like neighbours, and to about 0.03 electron. In our tests such counts followed large changes of a gradient, but not always those of about 10%.", "The remaining notes are on the crystal's structure and ground state.", "The ground state leaves out spin–orbit coupling, which is strong on Rh, and can change or remove the moments, and with them the order and any gap."]}, "run_times": {"this_property": ["r²SCAN+rVV10 single point with electric field gradients (44 atoms, 120 k-points, spin-polarised): 8.4 min on 16 vCPUs (Intel Xeon).", "r²SCAN+rVV10 single point (44 atoms, 120 k-points, spin-polarised): 3.8 min on 16 vCPUs (AMD EPYC).", "Together these used 3.3 vCPU-hours."]}}